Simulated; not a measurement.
{"formula": "CePt2Ge2", "space_group": "P4/nmm", "property": "Bader charges", "method": {"name": "r²SCAN, with Bader's analysis of the density", "program": "our DFT code", "known_error": "In our tests on over 100 crystals, our DFT code's and VASP's mean charges of an element differed by 0.01 e in the median, and by about 0.3 e at most, in perchlorates, where our DFT code's match a calculation with all the electrons."}, "notes": ["Sites are numbered by element in the order of the structure's list, and are given only where an element's atoms differ by 0.05 e or more.", "A Bader charge is not an oxidation state: in a salt it's usually smaller, and in an alloy it also counts how the atoms share the space.", "Our own script averages the atoms' charges, and gives any maximum of the density on a bond between two like atoms of a non-metal or metalloid to those atoms.", "Electrons between the atoms, as in an electride, count as an atom's unless the density has a maximum there.", "The values leave out spin–orbit coupling.", "The remaining notes are on the crystal's structure and ground state.", "A real form can lie above another if it is made at high pressure or temperature. DFT can also misrank two forms, as r²SCAN puts rutile above anatase, and hcp Co above bcc.", "r²SCAN leaves the 4f electron of trivalent Ce at the Fermi level, which can make an insulator a metal. A partly filled 4f shell has several states in r²SCAN, and a calculation can end in one that is up to 0.1 eV per atom above the lowest.", "r²SCAN can give a metal moments that are too large, or that the real one lacks, and can choose the wrong order."], "caution": "The crystal's structure or ground state is in some doubt; see the notes after the results.", "structure": {"origin_choice": 2, "cell": {"a": 4.399, "c": 9.873}, "sites": [["Ce", "2c", 0.25, 0.25, 0.2548], ["Pt", "2a", 0.75, 0.25, 0], ["Pt", "2c", 0.25, 0.25, 0.6215], ["Ge", "2b", 0.75, 0.25, 0.5], ["Ge", "2c", 0.25, 0.25, 0.8713]], "relaxed_in": "r²SCAN", "starting_structure": "a calculated one from the Materials Project"}, "values": {"mean_charges_e": {"Ce": 1.64, "Pt": -1.12, "Ge": 0.3}, "charges_of_unlike_sites_e": {"Pt1": -0.93, "Pt2": -1.3}, "mean_basin_volumes_Å3": {"Ce": 20.3, "Pt": 22.5, "Ge": 15.2}}, "ground_state": {"method": "r²SCAN", "program": "our DFT code", "energy_above_hull_meV_per_atom": 11, "magnetic_order": "antiferromagnetic"}, "notes_on_the_results": {"notes": ["The remaining notes are on the crystal's structure and ground state.", "The crystal lies 11 meV per atom above another structure of this formula, one built by analogy with a form of LaPt₂Ge₂, in space group P2_1/c.", "Spin–orbit coupling takes the ground state's density of states at the Fermi level from 0.59 to 0.19 per eV per atom. So large a change may come from a sharp peak, and is then unreliable."]}, "run_times": {"this_property": ["Our DFT code, r²SCAN single point with Bader charges (20 atoms, 256 k-points, spin-polarised): 2.9 min on 16 vCPUs (AMD EPYC)."]}}